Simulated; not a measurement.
{"formula": "La2NiGaO6", "space_group": "P2_1/c", "property": "electronic permittivity and Born charges", "method": {"name": "HSE06 perturbation theory, with the ions held, on the structure from r²SCAN+U (U = 2.4 eV on Ni), in its magnetic order", "program": "dft", "known_error": "In our tests of HSE06 on 15 magnetic insulators, beside four in which it gave no value or didn't finish, the electronic permittivity was typically 6% from the measured one, and no crystal's mean error was much over 10%, except in two compounds of Eu, whose values were 20 and 51% too high."}, "notes": ["The indices and the reflectance, at normal incidence, hold well below the gap and above the vibrations, and the polarisability is by Clausius and Mossotti's relation. A single permittivity is a mean over directions, and the single index and the reflectance follow from the mean electronic permittivity. The principal indices are listed lowest first, and the birefringence is their spread.", "Tensors have x along a and y in the plane of a and b, and a Born tensor is that of the atom at its site's listed position, with a row for each direction of the field. An element's sites are numbered in the structure's order.", "The structure's stability wasn't tested in HSE06.", "The remaining notes are on the crystal's structure and ground state.", "In our tests on oxides, the gap in r²SCAN with a U missed measured ones by 0.5 eV on average, and was about as often too wide as too narrow.", "r²SCAN+U can choose the wrong magnetic order, or give one to a crystal that really has none."], "caution": "Some of these results are doubtful; see the notes after them.", "structure": {"cell": {"a": 5.463, "b": 5.41, "c": 9.51, "beta": 123.74}, "sites": [["La", "4e", 0.2416, 0.0173, 0.7476], ["Ni", "2a", 0, 0, 0], ["Ga", "2d", 0.5, 0, 0.5], ["O", "4e", 0.1869, 0.2346, 0.4629], ["O", "4e", 0.225, 0.7259, 0.4619], ["O", "4e", 0.3274, 0.0046, 0.2606]], "relaxed_in": "r²SCAN+U (U = 2.4 eV on Ni)", "starting_structure": "a calculated one from the Alexandria database"}, "values": {"electronic_permittivity": 5.53, "refractive_index": 2.35, "principal_refractive_indices": [2.203, 2.396, 2.451], "birefringence": 0.249, "reflectance_below_the_gap": 0.163, "electronic_polarisability_Å3_per_formula_unit": 16.8, "electronic_permittivity_tensor": [[5.9, 0, -0.34], [0, 5.74, 0], [-0.34, 0, 4.96]], "born_charges_e": [{"site": "La", "mean": 4.27, "tensor": [[4.5, 0.18, -0.26], [0.14, 4.22, 0], [-0.08, -0.01, 4.1]]}, {"site": "Ni", "mean": 2.49, "tensor": [[2.56, 0.07, -0.22], [-0.03, 2.48, 0.03], [-0.15, 0, 2.42]]}, {"site": "Ga", "mean": 4.07, "tensor": [[4.55, 0.25, 0.51], [-0.2, 4.4, -0.07], [-0.21, -0.04, 3.27]]}, {"site": "O1", "mean": -2.46, "tensor": [[-2.54, 0.64, 0.1], [0.66, -2.72, -0.13], [0.06, -0.12, -2.12]]}, {"site": "O2", "mean": -2.48, "tensor": [[-2.75, -0.62, 0.05], [-0.64, -2.56, 0.03], [0.08, -0.01, -2.11]]}, {"site": "O3", "mean": -2.62, "tensor": [[-2.76, 0.05, -0.03], [0.11, -2.37, 0], [0.11, 0.04, -2.71]]}]}, "ground_state": {"method": "r²SCAN+U", "program": "dft", "energy_above_hull_meV_per_atom": 27, "magnetic_order": "ferromagnetic"}, "notes_on_the_results": {"notes": ["Where the gap without exact exchange is narrow or closed, as it is here, HSE06's electronic permittivity can be far off.", "The remaining notes are on the crystal's structure and ground state.", "The gap depends on the magnetic order: on the k-points of the final runs in r²SCAN+U, an order with opposed spins at +10.4 meV per Ni has a gap about 0.4 eV wider than the given order's."]}, "run_times": {"this_property": ["HSE06 single point (20 atoms, 36 k-points, spin-polarised): 8.6 min on 16 vCPUs (Intel Xeon).", "HSE06 DFPT permittivity and Born charges with their ground state (20 atoms, 36 k-points, further k-points of its own for the field's response, spin-polarised): 11 min on 32 vCPUs (Intel Xeon).", "Together these used 8.4 vCPU-hours."]}}